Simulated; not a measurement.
{"formula": "PbPu2Cl8", "space_group": "C2/m", "property": "relaxed structure and formation energy", "method": {"name": "r²SCAN+rVV10", "program": "dft", "known_error": "On compounds of Pa to Cm in our tests, with or without rVV10, it missed over 50 measured formation enthalpies by 0.07 to 0.08 eV per atom and 147 volumes by 2.2% on average."}, "notes": ["A learned potential took the relaxation's first steps, and DFT finished it. No distortion of lower symmetry was looked for, except any that an order of spins or orbitals brings, so the crystal may be unstable against one.", "The values with spin–orbit coupling rest on a further run, with no atom moved and the spins started along c. All the others leave it out. With Pa to Cm we haven't tested the coupling's effect on the formation energy against measurement, and it can differ much between functionals and between programs.", "The hull is built from a list of measured and predicted phases of these elements, in the same method. Most of those were relaxed by a learned potential and then loosely by DFT, which in a few left the potential's cell as it was.", "In our tests the cohesive energies of Th to Cm missed by up to 1 eV per atom.", "Without spin–orbit coupling, which lowers free atoms of Tl, Pb, Bi and Po, the cohesive energy is too high.", "The density takes Pu's mass number as 244.", "A label such as Cl1 counts that element's sites, in the structure's order.", "The formation energy is relative to fcc Pb, distorted δ-Pu (not its usual form, antiferromagnetic in r²SCAN+rVV10, unlike the real metal) and Cl₂ molecules.", "Our list of phases has no other structure of this formula, so none was compared.", "A partly filled 5f shell has several states in r²SCAN, and a calculation can end in one that is up to 0.1 eV per atom above the lowest, with another gap and another ranking of the magnetic orders.", "The moments on plutonium are the spins alone, without the orbital moment, which opposes the spin and is usually as large or larger. The real moments on plutonium, and their order, may be quite different, or they may vanish. With five 5f electrons plutonium's real moment is about 1 μB at most, and with six it is zero, so a larger spin here doesn't mean a larger real moment.", "Plutonium has no stable isotope, so this crystal is radioactive.", "Its gap is called direct or indirect in the zone of the magnetic cell, which is twice as large as the crystal's primitive cell and folds its bands. r²SCAN puts the filled 5f levels of plutonium too high and the empty ones too low, so the real gap may be much wider than r²SCAN's, as it was by 1.5 to 2 eV in our tests of three dioxides.", "With spin–orbit coupling a gap in r²SCAN+rVV10 is usually too narrow, so it needn't be nearer the real one than the gap without.", "r²SCAN+rVV10 can choose the wrong magnetic order, or give one to a crystal that really has none."], "structure": {"cell": {"a": 11.414, "b": 8.68, "c": 6.938, "beta": 103.06}, "sites": [["Pb", "2a", 0, 0, 0], ["Pu", "4i", 0.3219, 0, 0.5515], ["Cl", "4i", 0.2009, 0, 0.8372], ["Cl", "4i", 0.4382, 0, 0.2487], ["Cl", "8j", 0.1362, 0.1899, 0.3261]], "relaxed_in": "r²SCAN+rVV10", "before_relaxation": {"source": "a calculated one from the Alexandria database", "space_group": "C2/m", "cell": {"a": 11.277, "b": 8.776, "c": 7.249, "beta": 103.72}, "sites": [["Pb", "2a", 0, 0, 0], ["Pu", "4i", 0.3192, 0, 0.5508], ["Cl", "4i", 0.1994, 0, 0.8278], ["Cl", "4i", 0.4369, 0, 0.2635], ["Cl", "8j", 0.1404, 0.1914, 0.3188]]}}, "values": {"formation_energy_eV_per_atom": -2.142, "energy_above_hull_meV_per_atom": 86, "cohesive_energy_eV_per_atom": 4.05, "band_gap_eV": 0.99, "gap_is_direct": true, "least_direct_gap_eV": 0.99, "density_g_per_cm3": 4.86, "volume_Å3_per_atom": 30.43, "magnetic_order": "antiferromagnetic", "kind_of_order_is_decided_in_this_method": true, "net_moment_μB_per_formula_unit": 0.0, "formation_energy_with_spin_orbit_eV_per_atom": -2.095, "band_gap_with_spin_orbit_eV": 0.81, "dimensions_of_bonding": 3, "is_polar": false, "nearest_neighbours_Å": {"Pu–Cl": 2.66, "Pb–Cl": 2.78}, "neighbours": {"Pb": "6 Cl (2 at 2.78 and 4 at 2.94 Å) [PbCl₆ octahedron, angles 68 to 112°]", "Pu": "7 Cl at 2.66 to 2.86 Å [distorted PuCl₇ pentagonal bipyramid]", "Cl1": "1 Pu at 2.66 Å and 1 Pb at 2.78 Å", "Cl2": "2 Pu at 2.73 and 2.77 Å (102° apart)", "Cl3": "2 Pu at 2.83 and 2.86 Å and 1 Pb at 2.94 Å"}, "lowest_mixture_of_other_formulas": [{"formula": "PuCl3", "space_group": "P6_3/m", "share_of_atoms": 0.727, "formation_energy_eV_per_atom": -2.514, "structure_is_from": "the Materials Project"}, {"formula": "PbCl2", "space_group": "Pnma", "share_of_atoms": 0.273, "formation_energy_eV_per_atom": -1.464, "structure_is_from": "the Materials Project"}], "energy_above_that_mixture_meV_per_atom": 86}, "notes_on_the_results": {"notes": ["Through its 6 Cl, Pb shares edges with 2 Pu, and corners with 6 Pu. Through its 7 Cl, Pu shares edges with 1 Pb and 3 Pu, and corners with 3 Pb.", "Spin–orbit coupling changes the gap by at most a third, and on average narrows the direct gaps by under a third of the least one, so the bands are taken not to be inverted by it."]}, "run_times": {"relaxation_and_ground_state": ["The learned potential PET-OMat, first guess at the structure, which DFT may not use (11 atoms): 10 s on 4 vCPUs (Intel Xeon).", "r²SCAN+rVV10 single point (11 atoms, 30 k-points, spin-polarised): 67 s on 4 vCPUs (Intel Xeon).", "r²SCAN+rVV10 single point, 19 runs (spin-polarised): from 15 s (11 atoms, 50 k-points, light settings) to 71 s (22 atoms, 72 k-points) on 16 vCPUs, summing to 12 min.", "r²SCAN+rVV10 relaxation, 2 runs (spin-polarised): 5.1 min (11 atoms, 60 k-points, 7 steps) and 7.3 min (22 atoms, 36 k-points, 6 steps) on 16 vCPUs (Intel Xeon).", "r²SCAN+rVV10 single point with band energies, 3 runs (22 atoms, spin-polarised): from 81 s (3×3×3 k-mesh, bands at 14 k-points) to 3.5 min (72 k-points, bands at 77 k-points) on 16 vCPUs (Intel Xeon), summing to 6.7 min.", "r²SCAN+rVV10+SOC single point with band energies, 2 runs (22 atoms, 3×3×3 k-mesh): 12 min (bands at 14 k-points) and 40 min (with a search for the band edges over many further k-points) on 16 vCPUs (Intel Xeon).", "Together these used 22 vCPU-hours."]}}